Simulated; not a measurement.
{"formula": "NaSb2F7·H2O", "space_group": "P2_1/c", "property": "relaxed structure and formation energy", "method": {"name": "r²SCAN", "program": "dft", "known_error": "On oxides and halides in our tests, it missed measured formation enthalpies by 0.07 eV per atom and volumes by 1% on average. Its competing phases and elements may have used any of our builds. Put on one zero, their energies agreed within 0.13 meV per atom in nine of ten, but about one magnetic run in fifty ended in another state."}, "notes": ["A learned potential took the relaxation's first steps, and DFT finished it. No distortion of lower symmetry was looked for, except any that an order of spins or orbitals brings, so the crystal may be unstable against one.", "The values with spin–orbit coupling rest on a further run, with no atom moved. All the others leave it out.", "The hull is built from a list of measured and predicted phases of these elements, in the same method. Most of those were relaxed by a learned potential and then loosely by DFT, which in a few left the potential's cell as it was.", "A label such as Sb1 counts that element's sites, in the structure's order.", "Our list of phases has no other structure of this formula, so none was compared.", "The gap of a halide in r²SCAN is typically 25 to 35% too narrow, by our tests."], "values": {"formation_energy_eV_per_atom": -2.259, "energy_above_hull_meV_per_atom": 0, "cohesive_energy_eV_per_atom": 3.78, "band_gap_eV": 5.06, "gap_is_direct": true, "least_direct_gap_eV": 5.06, "density_g_per_cm3": 4.09, "volume_Å3_per_atom": 13.05, "magnetic_order": "none", "formation_energy_with_spin_orbit_eV_per_atom": -2.251, "band_gap_with_spin_orbit_eV": 5.02, "least_direct_gap_with_spin_orbit_eV": 5.02, "dimensions_of_bonding": 3, "is_polar": false, "nearest_neighbours_Å": {"O–H": 0.97, "H–F": 1.72, "Sb–F": 1.94, "Na–F": 2.28}, "neighbours": {"Na": "6 F (5 at 2.28 to 2.36 and 1 at 2.82 Å) and 1 O at 2.39 Å [1 more F at 3.10 Å]", "Sb1": "5 F (4 at 1.94 to 2.23 and 1 at 2.66 Å) [1 more F at 2.87 Å]", "Sb2": "4 F (1 at 1.95, 2 at 2.00 and 1 at 2.33 Å) and 1 O at 2.57 Å", "O": "2 H at 0.97 and 0.98 Å (105° apart), 1 Na at 2.39 Å and 1 Sb at 2.57 Å", "H1": "1 O at 0.97 Å, facing 1 F at 2.02 Å (O–H···F 135°)", "H2": "1 O at 0.98 Å, facing 1 F at 1.72 Å (O–H···F 168°)", "F1": "1 Sb at 1.94 Å and 1 Na at 2.82 Å", "F2 and F6": "1 Sb at 1.96 to 2.00 Å and 2 Na at 2.28 to 2.36 Å", "F3": "2 Sb at 2.04 and 2.66 Å (110° apart)", "F4": "1 H at 1.72 Å (bonded to another atom) and 1 Sb at 2.00 Å", "F5": "1 Sb at 1.95 Å", "F7": "2 Sb at 2.23 and 2.33 Å and 1 Na at 2.34 Å"}, "shortest_distances_of_other_pairs_Å": {"Na–Na": 3.47, "Na–Sb": 3.67, "Sb–Sb": 3.87}, "lowest_mixture_of_other_formulas": [{"formula": "Na3Sb5F18", "space_group": "P2_1/c", "share_of_atoms": 0.5, "formation_energy_eV_per_atom": -2.635, "structure_is_from": "the Materials Project"}, {"formula": "NaSb3F10", "space_group": "P6_3", "share_of_atoms": 0.269, "formation_energy_eV_per_atom": -2.586, "structure_is_from": "the Materials Project"}, {"formula": "H2O", "space_group": "Cmc2_1", "share_of_atoms": 0.231, "formation_energy_eV_per_atom": -1.045, "structure_is_from": "the Materials Project"}], "energy_above_that_mixture_meV_per_atom": -3}, "structure": {"cell": {"a": 5.338, "b": 9.457, "c": 13.517, "beta": 96.22}, "sites": [["Na", "4e", 0.2383, 0.0615, 0.4249], ["Sb", "4e", 0.2161, 0.6638, 0.5236], ["Sb", "4e", 0.3779, 0.2006, 0.7086], ["O", "4e", 0.0623, 0.5035, 0.2127], ["H", "4e", 0.0388, 0.531, 0.7367], ["H", "4e", 0.1571, 0.5835, 0.2437], ["F", "4e", 0.008, 0.1766, 0.8727], ["F", "4e", 0.0915, 0.6461, 0.9888], ["F", "4e", 0.1061, 0.1035, 0.0615], ["F", "4e", 0.2953, 0.7137, 0.3199], ["F", "4e", 0.425, 0.5445, 0.7289], ["F", "4e", 0.4299, 0.1025, 0.5812], ["F", "4e", 0.4667, 0.7131, 0.1349]], "relaxed_in": "r²SCAN", "before_relaxation": {"source": "a calculated one from the Materials Project", "space_group": "P2_1/c", "cell": {"a": 5.572, "b": 9.747, "c": 13.7, "beta": 97.61}, "sites": [["Na", "4e", 0.243, 0.0593, 0.4256], ["Sb", "4e", 0.205, 0.6663, 0.5272], ["Sb", "4e", 0.3885, 0.1996, 0.7068], ["O", "4e", 0.0618, 0.5019, 0.2087], ["H", "4e", 0.029, 0.5308, 0.7393], ["H", "4e", 0.1566, 0.581, 0.238], ["F", "4e", 0.0068, 0.1781, 0.8693], ["F", "4e", 0.0953, 0.6443, 0.9944], ["F", "4e", 0.1045, 0.1091, 0.0621], ["F", "4e", 0.3067, 0.7053, 0.3213], ["F", "4e", 0.4155, 0.5461, 0.7315], ["F", "4e", 0.4398, 0.1028, 0.5796], ["F", "4e", 0.4783, 0.7185, 0.1381]]}}, "notes_on_the_results": {"notes": ["Through its 1 O and 6 F, Na shares edges with 2 Na and 1 Sb, and corners with 6 Sb. Through its 5 F, Sb1 shares edges with 1 Na and 1 Sb, and corners with 2 Na and 1 Sb (Sb–F–Sb 124°). Through its 1 O and 4 F, Sb2 shares corners with 4 Na and 1 Sb (Sb–F–Sb 124°).", "The formation energy is relative to bcc Na, rhombohedral Sb, O₂ molecules, H₂ molecules and F₂ molecules.", "The relaxed crystal is itself among the listed phases, one from the Materials Project, and the Materials Project or the COD lists a sample in its space group.", "No moments survive from a start with parallel spins.", "The band gap is direct, at Γ."]}, "run_times": {"relaxation_and_ground_state": ["The learned potential PET-MAD, first guess at the structure, which DFT may not use (52 atoms): 20 s on 4 vCPUs (AMD EPYC).", "r²SCAN single point, 2 runs (52 atoms): 17 s (16 k-points, spin-polarised) and 32 s (72 k-points) on 16 vCPUs.", "r²SCAN single point (52 atoms, 12 k-points): 20 s on 4 vCPUs (AMD EPYC).", "r²SCAN relaxation (52 atoms, 16 k-points, 10 steps): 28 s on 16 vCPUs (AMD EPYC).", "r²SCAN single point with band energies, 2 runs (52 atoms, 16 k-points): 11 s (bands at 5 k-points) and 29 s (bands at 62 k-points) on 16 vCPUs (AMD EPYC).", "r²SCAN+SOC single point with band energies (52 atoms, 12 k-points, bands at 12 k-points): 37 s on 16 vCPUs (AMD EPYC).", "Together these used 44 vCPU-minutes."]}}